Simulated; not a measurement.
{"formula": "BaSrHfSnO6", "space_group": "F-43m", "property": "electronic permittivity and Born charges", "method": {"name": "HSE06 perturbation theory, with the ions held, on the structure from r²SCAN", "program": "dft", "known_error": "In our tests of HSE06 on 19 crystals without moments, the electronic permittivity was typically 2% from the measured one, and at worst 35% too low."}, "notes": ["The indices and the reflectance, at normal incidence, hold well below the gap and above the vibrations, and the polarisability is by Clausius and Mossotti's relation.", "Tensors have x along a and y in the plane of a and b, and a Born tensor is that of the atom at its site's listed position, with a row for each direction of the field.", "The values leave out spin–orbit coupling.", "The remaining notes are on the crystal's structure and ground state.", "The gap in r²SCAN is typically 20 to 30% too narrow, by our tests."], "caution": "Some of these results are doubtful; see the notes after them.", "values": {"electronic_permittivity": 3.89, "refractive_index": 1.97, "principal_refractive_indices": [1.971, 1.971, 1.971], "birefringence": 0.0, "reflectance_below_the_gap": 0.107, "electronic_polarisability_Å3_per_formula_unit": 16.4, "electronic_permittivity_tensor": [[3.89, 0, 0], [0, 3.89, 0], [0, 0, 3.89]], "born_charges_e": [{"site": "Ba", "mean": 2.73}, {"site": "Sr", "mean": 2.59}, {"site": "Hf", "mean": 5.34}, {"site": "Sn", "mean": 4.59}, {"site": "O", "mean": -2.54, "tensor": [[-3.76, 0, 0], [0, -1.93, -0.11], [0, -0.11, -1.93]]}]}, "structure": {"cell": {"a": 8.242}, "sites": [["Ba", "4a", 0, 0, 0], ["Sr", "4b", 0.5, 0.5, 0.5], ["Hf", "4c", 0.25, 0.25, 0.25], ["Sn", "4d", 0.75, 0.75, 0.75], ["O", "24g", -0.0008, 0.25, 0.25]], "relaxed_in": "r²SCAN", "starting_structure": "a calculated one from the Materials Project"}, "ground_state": {"method": "r²SCAN", "program": "dft", "energy_above_hull_meV_per_atom": 19, "magnetic_order": "none"}, "notes_on_the_results": {"notes": ["The structure's stability wasn't tested in HSE06. In r²SCAN a vibration at Γ is imaginary, at 106i cm⁻¹."]}, "run_times": {"this_property": ["HSE06 single point (10 atoms, 16 k-points): 7 s on 16 vCPUs (Intel Xeon).", "HSE06 DFPT permittivity and Born charges with their ground state (10 atoms, 16 k-points, further k-points of its own for the field's response): 32 s on 16 vCPUs (Intel Xeon).", "Together these used 10 vCPU-minutes."]}}